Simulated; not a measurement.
{"formula": "HgZnSe2", "space_group": "I-42d", "property": "point defect", "of": {"defect": "Li on Zn's site"}, "method": {"name": "HSE06 supercell at one k-point, with the atoms held where r²SCAN+rVV10 left them after a search in PBEsol, and corrected for its size", "program": "VASP 6.6.1, with our DFT code for the band gap and the permittivities, and pydefect 0.10.1 for the correction"}, "notes": ["Charges from +1 to −1 were calculated, in a supercell of 48 atoms whose images lie 11.0 Å apart. There, at one mean-value k-point, away from Γ, VASP relaxed nine defect structures with PBEsol, and then, with r²SCAN+rVV10, the best at each charge that the defect held. A relaxation stops, often at its first step in the second functional, once it is predicted to gain under 4 meV more in the first or 8 meV in the second, and that gain is counted. One that runs out of steps may have up to 50 meV left. The size correction (after Kumagai and Oba) uses a static permittivity of 14.5 to 17.3 by axis, from our DFT code's perturbation theory with r²SCAN. That functional gives this crystal a direct gap of only 0.48 eV, so the permittivity is a rough one, from a coarse k-mesh that avoids the points of high symmetry.", "This Li has no valence electron left to give once the defect's charge is −1, so at +1 the further holes are on the host's atoms. Only the nearest neighbours are listed, so longer bonds may be left out."], "caution": "Some of these results are doubtful; see the notes after them.", "structure": {"cell": {"a": 5.914, "c": 11.631}, "sites": [["Hg", "4a", 0, 0, 0], ["Zn", "4b", 0, 0, 0.5], ["Se", "8d", 0.2815, 0.25, 0.125]], "relaxed_in": "r²SCAN+rVV10", "starting_structure": "a calculated one from the Alexandria database"}, "values": {"host_band_gap_eV": 1.0, "stable_charges": [1, -1], "further_charges_may_be_stable": true, "transition_levels": [{"charges": "+1/-1", "above_valence_band_eV": 0.09, "below_conduction_band_eV": 0.91}]}, "ground_state": {"method": "r²SCAN+rVV10", "program": "our DFT code", "energy_above_hull_meV_per_atom": 17, "magnetic_order": "none"}, "notes_on_the_results": {"notes": ["VASP then ran HSE06 on three of the defect's structures and on the perfect cell, with the atoms held. Those are the states that were stable in r²SCAN or might become so, and the hybrid hasn't tested any other charge. The valence-band top is the perfect cell's highest level, moved by r²SCAN's step from its k-point to the true top, and the gap of 1.0 eV is HSE06's by our DFT code. These values leave out spin–orbit coupling, which narrows the ground state's gap by 0.08 eV.", "As the Fermi level rises through the gap, the defect's charge goes from +1 to −1. (+1/−1) lies 0.09 eV above the valence-band top and 0.91 eV below the conduction-band bottom. It takes more than one electron at once, but there the charge 0 lies 0.07 eV higher by a hydrogen-like estimate, so near that a negative U isn't shown.", "Counting from the valence-band top, the study from r²SCAN+rVV10's energies, in the same gap, has (0/−1) shallow, about 0.02 eV from the valence-band top by a hydrogen-like model.", "At a charge of −1, it has 4 Se at 2.46 Å, where Zn had 4 Se at 2.44 Å. At a charge of +1, it has 4 Se at 2.36 to 2.49 Å, where Zn had 4 Se at 2.44 Å, and lies 0.5 Å off the site, and 2 Se atoms have moved 0.8 Å off their sites, and two Se have formed a bond of 2.44 Å.", "In HSE06 some of the charge is in a band at a charge of 0, so that state is left out.", "These further numbers aren't settled. A state at a charge of 0 isn't counted, since some of the charge is in a band. If it is counted, then by HSE06's own states, at +1, 0 and −1, (+1/0) lies 0.08 eV above the valence-band top, and (0/−1) lies 0.10 eV above the valence-band top. The energy of so spread a hole depends on the cell. At its one k-point, the perfect crystal's highest filled level lies 0.18 eV below the valence-band top, and the hole gains up to 0.11 eV by exchange with itself.", "A charge of 0 came out stable in r²SCAN, and here its energy is only an estimate, so the level that skips it may be false.", "The level (+1/−1) lies so near the valence-band top that the charge +1 may not be stable.", "The remaining notes are on the crystal's structure and ground state.", "Only estimates put some other structures of this formula higher, so one may still be lower. They rest partly on a stored DFT result in our DFT code's r²SCAN, shifted by a fit to the scale of our DFT code's r²SCAN+rVV10, and partly on a structure that a learned potential relaxed, and DFT didn't.", "In r²SCAN+rVV10, a gap as narrow as this crystal's is often half the real one, or less."], "on_the_method": {"known_error": "Only two deep acceptors' levels were checked, which were 0.06 and 0.13 eV deeper than measured."}}, "run_times": {"this_property": ["Our DFT code, r²SCAN single point, 2 runs (8 atoms): 8 s (75 k-points) and 15 s (200 k-points) on 4 vCPUs (AMD EPYC).", "Our DFT code, r²SCAN single point with band energies, 2 runs (8 atoms, 147 k-points): 8 s (bands at 3 k-points) and 23 s (bands at 70 k-points) on 4 vCPUs (AMD EPYC).", "Our DFT code, HSE06 single point (8 atoms, 75 k-points): 44 s on 16 vCPUs (Intel Xeon).", "Our DFT code, r²SCAN single point with band energies (8 atoms, 5×5×5 k-mesh, bands at 4 k-points): 14 s on 4 vCPUs (Intel Xeon).", "Our DFT code, r²SCAN DFPT permittivity and Born charges with their ground state (8 atoms, 75 k-points): 23 min on 4 vCPUs (Intel Xeon).", "Our DFT code, r²SCAN DFPT Γ-point phonons with their ground state (8 atoms, 75 k-points): 12 min on 16 vCPUs (Intel Xeon).", "pydefect, finite-size charge corrections, 10 runs: 2 to 4 s each on 4 vCPUs (AMD EPYC), summing to 26 s.", "Its runs, timed or not, include those on the perfect crystal, and the semilocal search for the defect's structures."]}}